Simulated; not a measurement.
{"formula": "CaAu3Sb", "space_group": "P2_1/c", "property": "relaxed structure and formation energy", "method": {"name": "r²SCAN", "program": "dft", "known_error": "On compounds other than oxides and halides in our tests, it missed measured formation enthalpies by 0.06 eV per atom and volumes by 1.6% on average. Its competing phases and elements may have used any of our builds. Put on one zero, their energies agreed within 0.13 meV per atom in nine of ten, but about one magnetic run in fifty ended in another state."}, "notes": ["A learned potential took the relaxation's first steps, and DFT finished it. No distortion of lower symmetry was looked for, except any that an order of spins or orbitals brings, so the crystal may be unstable against one.", "The values with spin–orbit coupling rest on a further run, with no atom moved. All the others leave it out.", "The hull is built from a list of measured and predicted phases of these elements, in the same method. Most of those were relaxed by a learned potential and then loosely by DFT, which in a few left the potential's cell as it was.", "In our tests the cohesive energies of 22 transition metals missed by 0.4 eV per atom on average, and a compound carries its elements' errors in proportion.", "The states at the Fermi level are averaged over about 0.1 eV.", "A label such as Au1 counts that element's sites, in the structure's order.", "The formation energy is relative to fcc Ca, fcc Au and rhombohedral Sb.", "Our list of phases has no other structure of this formula, so none was compared."], "structure": {"cell": {"a": 7.478, "b": 7.594, "c": 8.496, "beta": 114.16}, "sites": [["Ca", "4e", 0.1937, 0.0445, 0.2246], ["Au", "4e", 0.0149, 0.6765, 0.0533], ["Au", "4e", 0.2168, 0.072, 0.8626], ["Au", "4e", 0.3937, 0.1366, 0.6257], ["Sb", "4e", 0.3697, 0.7414, 0.54]], "relaxed_in": "r²SCAN", "before_relaxation": {"source": "a calculated one from the Alexandria database", "space_group": "P2_1/c", "cell": {"a": 7.54, "b": 7.622, "c": 8.542, "beta": 113.26}, "sites": [["Ca", "4e", 0.193, 0.045, 0.2251], ["Au", "4e", 0.0203, 0.6781, 0.0522], ["Au", "4e", 0.2151, 0.0719, 0.8627], ["Au", "4e", 0.3909, 0.1272, 0.6223], ["Sb", "4e", 0.3782, 0.7378, 0.5429]]}}, "values": {"formation_energy_eV_per_atom": -0.479, "energy_above_hull_meV_per_atom": 78, "cohesive_energy_eV_per_atom": 3.46, "band_gap_eV": 0.0, "states_at_fermi_level_per_eV_per_atom": 0.33, "unenhanced_sommerfeld_coefficient_mJ_per_K2_per_mol_of_atoms": 0.79, "density_g_per_cm3": 11.36, "volume_Å3_per_atom": 22.01, "magnetic_order": "none", "formation_energy_with_spin_orbit_eV_per_atom": -0.473, "band_gap_with_spin_orbit_eV": 0.0, "states_at_fermi_level_with_spin_orbit_per_eV_per_atom": 0.34, "dimensions_of_bonding": 3, "is_polar": false, "nearest_neighbours_Å": {"Au–Sb": 2.77, "Ca–Au": 2.98}, "neighbours": {"Ca": "9 Au at 2.98 to 3.19 Å and 3 Sb (1 at 3.25, 1 at 3.36 and 1 at 3.46 Å)", "Au1": "1 Sb at 2.77 Å, 5 Au at 2.81 to 3.33 Å and 3 Ca (1 at 3.07, 1 at 3.08 and 1 at 3.18 Å)", "Au2": "2 Sb at 2.80 and 3.13 Å, 5 Au at 2.86 to 3.33 Å and 3 Ca (1 at 2.98, 1 at 3.12 and 1 at 3.16 Å)", "Au3": "3 Sb (1 at 2.78, 1 at 2.83 and 1 at 3.08 Å), 3 Au (1 at 2.82, 1 at 2.87 and 1 at 3.04 Å) and 3 Ca (1 at 3.13, 1 at 3.14 and 1 at 3.19 Å)", "Sb": "6 Au at 2.77 to 3.13 Å and 3 Ca (1 at 3.25, 1 at 3.36 and 1 at 3.46 Å)"}, "shortest_distances_of_other_pairs_Å": {"Ca–Ca": 3.79}, "lowest_mixture_of_other_formulas": [{"formula": "CaAu6", "space_group": "C2/c", "share_of_atoms": 0.509, "formation_energy_eV_per_atom": -0.388, "structure_is_from": "OQMD"}, {"formula": "CaAuSb", "space_group": "P6_3mc", "share_of_atoms": 0.382, "formation_energy_eV_per_atom": -0.924, "structure_is_from": "OQMD"}, {"formula": "AuSb2", "space_group": "Pa-3", "share_of_atoms": 0.109, "formation_energy_eV_per_atom": -0.059, "structure_is_from": "the Materials Project"}], "energy_above_that_mixture_meV_per_atom": 78}, "notes_on_the_results": {"notes": ["No lower state came from starting with parallel or opposed spins."]}, "run_times": {"relaxation_and_ground_state": ["The learned potential PET-MAD, first guess at the structure, which DFT may not use (20 atoms): 10 s on 4 vCPUs (AMD EPYC).", "r²SCAN single point (20 atoms, 3×3×3 k-mesh, spin-polarised): 51 s on 4 vCPUs (Intel Xeon).", "r²SCAN single point, 11 runs: from 10 s (20 atoms, 72 k-points, light settings) to 61 s (40 atoms, 36 k-points, spin-polarised, light settings) on 16 vCPUs (Intel Xeon), summing to 5.3 min.", "r²SCAN relaxation (20 atoms, 96 k-points, 6 steps): 36 s on 16 vCPUs (Intel Xeon).", "r²SCAN single point with band energies (20 atoms, 120 k-points, bands at 184 k-points): 85 s on 16 vCPUs (Intel Xeon).", "r²SCAN single point with density of states (20 atoms, 48 k-points, 384-point k-mesh for the density of states): 36 s on 16 vCPUs (Intel Xeon).", "r²SCAN+SOC single point with density of states (20 atoms, 48 k-points, 384-point k-mesh for the density of states): 3.1 min on 16 vCPUs (Intel Xeon).", "Together these used 3.0 vCPU-hours."]}}